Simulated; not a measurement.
{"formula": "Sr3SeO6", "space_group": "P2_1/c", "property": "orbital make-up of the electronic states", "method": {"name": "r²SCAN, with Löwdin's projections of the states", "program": "our DFT code", "known_error": "In our tests on 61 crystals, our DFT code and VASP agreed within 0.05 eV on a centre and 1 point on a share nine times in ten, but another choice of orbitals often changes a share by 10 to 60% of itself, and typically moves a centre by 0.1 eV, or by 0.3 for an early metal's d and 0.7 for a metal's p."}, "notes": ["Our DFT code projects the states on free atoms' orbitals, made orthogonal by Löwdin's method, and our own script averages over energy, so counts and shares are approximate.", "A shell's centre is the mean energy of the middle 80% of its filled states, over all its element's atoms, and its marks are the means around their 10% and 90% points. Its count includes its share of the bonds, so a formally empty shell has one too.", "What a shell has below the lowest energy that is counted, as in the 2s bands of N, O and F, is left out, so its count can be short.", "Energies are from the valence-band top, and states are counted down to −12 eV. A shell may have gaps between its marks, so its centre is a mean and needn't be a level. Weight in a distant band can pull a mark far out, and the centre too.", "The shares of the highest filled and the lowest empty state are means over any states that are degenerate with them. Those within 0.3 eV can differ, since a flatter band nearby can outweigh that state.", "The rest of the states lies in shells that aren't named, such as most elements' outer s, or in no orbital, as between the atoms. Most metals' empty p shells aren't projected on, so their neighbours' counts and shares take in part of that weight.", "The empty d shell of Sr is projected on for the shares, and not for the counts.", "The d shell of Sr is wide enough to take in part of the neighbours' states, so its weight in the filled states can be too high.", "These states are calculated without spin–orbit coupling, which would split Se 4p.", "The remaining notes are on the crystal's structure and ground state.", "The crystal lies 26 meV per atom above another structure of this formula, one built by analogy with a form of Sr₃WO₆, in space group Cc.", "The gap in r²SCAN is typically 20 to 30% too narrow, by our tests."], "structure": {"cell": {"a": 5.78, "b": 5.84, "c": 9.974, "beta": 124.71}, "sites": [["Sr", "2a", 0, 0, 0], ["Sr", "4e", 0.26, 0.0369, 0.7506], ["Se", "2d", 0.5, 0, 0.5], ["O", "4e", 0.2116, 0.0236, 0.2869], ["O", "4e", 0.2881, 0.6816, 0.0368], ["O", "4e", 0.3694, 0.2494, 0.0452]], "relaxed_in": "r²SCAN", "starting_structure": "a calculated one from the Alexandria database"}, "values": {"filled_shells": {"Se 4p": {"electrons_per_atom": 1.3, "centre_eV": -5.62, "lower_mark_eV": -5.9, "upper_mark_eV": -5.4}, "O 2p": {"electrons_per_atom": 5.1, "centre_eV": -1.88, "lower_mark_eV": -5.1, "upper_mark_eV": -0.3}}, "shares_within_0.3_eV_of_the_valence_band_top_percent": {"O 2p": 95, "Sr 4d": 3, "the rest": 2}, "shares_within_0.3_eV_of_the_conduction_band_bottom_percent": {"O 2p": 44, "Sr 4d": 17, "the rest": 39}, "shares_of_the_highest_filled_state_percent": {"O 2p": 97, "Sr 4d": 1, "the rest": 2}, "shares_of_the_lowest_empty_state_percent": {"O 2p": 41, "Sr 4d": 24, "the rest": 34}}, "ground_state": {"method": "r²SCAN", "program": "our DFT code", "energy_above_hull_meV_per_atom": 26, "magnetic_order": "none"}, "run_times": {"this_property": ["Our DFT code, r²SCAN single point with density of states, 2 runs (20 atoms, 75 k-points, 700-point k-mesh for the density of states): 38 to 44 s each on 16 vCPUs (AMD EPYC).", "Of these, the runs added for the analysis of the shells (methods run: r²SCAN) used 10 vCPU-minutes.", "Of these, the runs added for the analysis of the band edges (methods run: r²SCAN) used 12 vCPU-minutes.", "A calculation may also rest on runs that weren't added for it."]}}